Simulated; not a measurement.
{"formula": "CaCu2(P2O7)2", "space_group": "P-1", "property": "magnetic ground state among collinear orders", "method": {"name": "r²SCAN", "program": "dft", "known_error": "On insulators without a U in our tests, it told rightly whether a magnet has a net moment or is an antiferromagnet in 124 of 135, missed measured ordered moments by 0.4 μB on average, and gave an order to 9 of 22 that really have none. Its competing phases and elements may have used any of our builds. Put on one zero, their energies agreed within 0.13 meV per atom in nine of ten, but about one magnetic run in fifty ended in another state."}, "notes": ["In our tests on oxides and fluorides of Cu or Ag that is beyond divalent, the gap in r²SCAN was typically 45 to 65% narrower than HSE06's, which may itself be too wide."], "structure": {"cell": {"a": 5.289, "b": 7.88, "c": 12.699, "alpha": 90.89, "beta": 92.59, "gamma": 89.8}, "sites": [["Ca", "2i", 0.2129, 0.1788, 0.2283], ["Cu", "2i", 0.2297, 0.1443, 0.8787], ["Cu", "2i", 0.2628, 0.6401, 0.6228], ["P", "2i", 0.1889, 0.3019, 0.512], ["P", "2i", 0.2349, 0.5322, 0.8346], ["P", "2i", 0.2655, 0.0289, 0.6678], ["P", "2i", 0.3185, 0.8098, 0.9861], ["O", "2i", 0.0349, 0.442, 0.1988], ["O", "2i", 0.0896, 0.1233, 0.7434], ["O", "2i", 0.1005, 0.6613, 0.4942], ["O", "2i", 0.1391, 0.8514, 0.6574], ["O", "2i", 0.2022, 0.9073, 0.8892], ["O", "2i", 0.1944, 0.842, 0.0862], ["O", "2i", 0.2161, 0.1115, 0.5559], ["O", "2i", 0.2857, 0.6162, 0.9498], ["O", "2i", 0.314, 0.3014, 0.4091], ["O", "2i", 0.3102, 0.4105, 0.6021], ["O", "2i", 0.3424, 0.3537, 0.8463], ["O", "2i", 0.3885, 0.1624, 0.0122], ["O", "2i", 0.4141, 0.627, 0.7611], ["O", "2i", 0.463, 0.975, 0.2994]], "relaxed_in": "r²SCAN", "starting_structure": "a calculated one from the Materials Project"}, "values": {"magnetic_order": "none", "kind_of_order_is_decided_in_this_method": true, "net_moment_μB_per_formula_unit": 0.0}, "ground_state": {"method": "r²SCAN", "program": "dft", "energy_above_hull_meV_per_atom": 84}, "notes_on_the_results": {"notes": ["No lower state came from starting with parallel or opposed spins."]}}